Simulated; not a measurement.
{"formula": "SrZn2InSn", "space_group": "I4mm", "property": "plasma frequency and Fermi velocity", "method": {"name": "r²SCAN", "program": "The DFT code and BoltzTraP2 26.3.1", "known_error": "In our tests on 28 metals, its plasma frequencies missed the measured ones by 13% in the median and were mostly too high, most of all in the magnets Fe and FeSn, at 1.7 and 2.6 times the measured."}, "notes": ["BoltzTraP2 interpolated the bands from 153 irreducible k-points. The sums over the Fermi surface are at 300 K, without spin–orbit coupling. The plasma frequency is Drude's, unscreened. All electrons are taken to have one mean free path λ, which isn't calculated. Correlations that make electrons heavier are left out."], "values": {"plasma_frequency_eV": 4.64, "rms_fermi_velocity_1e5_m_per_s": 9.25, "resistivity_times_mean_free_path_1e-16_ohm_m2": 22.6, "lowest_plasma_frequency_eV": 3.14, "highest_plasma_frequency_eV": 5.23, "resistivity_times_mean_free_path_along_best_axis_1e-16_ohm_m2": 18.3, "resistivity_times_mean_free_path_along_worst_axis_1e-16_ohm_m2": 42.6}, "structure": {"cell": {"a": 4.541, "c": 11.777}, "sites": [["Sr", "2a", 0, 0, 0], ["Zn", "4b", 0, 0.5, 0.2482], ["In", "2a", 0, 0, 0.6223], ["Sn", "2a", 0, 0, 0.3794]], "relaxed_in": "r²SCAN", "starting_structure": "a calculated one from the Open Quantum Materials Database"}, "ground_state": {"method": "r²SCAN", "program": "dft", "energy_above_hull_meV_per_atom": 41, "magnetic_order": "none"}, "notes_on_the_results": {"notes": ["The plasma frequency is 5.23 eV in the ab plane and 3.14 along c, with a root mean square of 4.64. On their own k-mesh, these sums have 0.23 states per eV and atom at the Fermi level.", "The resistivity times λ is 18.3 × 10⁻¹⁶ Ω m² in the ab plane and 42.6 along c, with a harmonic mean of 22.6."]}, "run_times": {"this_property": ["r²SCAN single point with band energies, 3 runs (5 atoms, 400 k-points): from 16 s (bands at 65 k-points) to 46 s (bands at 320 k-points) on 4 vCPUs (AMD EPYC), summing to 89 s.", "BoltzTraP2, band interpolation and Boltzmann transport, 2 runs (5 atoms, 3 bands): 7 s (65 irreducible k-points) and 9 s (153 irreducible k-points) on 4 vCPUs (AMD EPYC).", "Together these used 7.0 vCPU-minutes."]}}